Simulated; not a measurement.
{"formula": "Bi3(O2)(PO4)3", "space_group": "C2", "property": "refractive index and optical absorption", "method": {"name": "r²SCAN by independent particles, moved to HSE06's gap, without excitons, local fields, phonons or spin–orbit coupling", "program": "dft", "known_error": "We have no test on magnets, and in our tests on 54 other crystals with direct gaps over 1.2 eV, it missed the refractive index measured below the gap by 3% on average."}, "notes": ["In a magnet one shift for all transitions is crude, and those within an ion's own shell, which colour many such crystals, are missing. If p, d or f levels of Bi form a band edge, spin–orbit coupling mixes them, which can brighten a weak or forbidden transition, though not one that parity forbids, and can shrink the spread between polarisations.", "The onsets share the error of HSE06's gap. We have no test on such magnets, and in our tests on 44 magnetic insulators of 3d metals HSE06 missed the measured gap by 0.7 eV on average.", "Coordinates of k are in the reciprocal axes of the conventional cell.", "The remaining notes are on the crystal's structure and ground state.", "Where the moments lie on non-metals, the gap in r²SCAN can be far narrower than a hybrid functional's.", "r²SCAN can choose the wrong magnetic order, or give one to a crystal that really has none."], "caution": "The crystal's structure or ground state is in some doubt; see the notes after the results.", "values": {"refractive_index_at_long_wavelengths": 1.82, "electronic_permittivity": 3.32, "refractive_index_at_589_nm": 1.85, "refractive_index_at_589_nm_by_polarisation": {"at 5° from a": 1.82, "along b": 1.82, "nearly perpendicular to the ab plane": 1.9}, "birefringence_at_long_wavelengths": 0.078, "birefringence_at_589_nm": 0.082, "abbe_number": 43, "onset_of_direct_absorption_at_1_per_μm_eV": 4.81, "onset_above_band_gap_eV": 0.26, "onset_of_direct_absorption_at_10_per_μm_eV": 6.51, "direct_absorption_at_589_nm_per_μm": 0, "efficiency_of_an_ideal_solar_cell_0.5_μm_thick_by_direct_absorption_percent": 0.0}, "structure": {"cell": {"a": 12.227, "b": 7.071, "c": 6.471, "beta": 90.53}, "sites": [["Bi", "2a", 0, 0, 0], ["Bi", "4c", 0.2444, 0.7321, 0.333], ["P", "2b", 0, 0.042, 0.5], ["P", "4c", 0.2217, 0.709, 0.8316], ["O", "4c", 0.0154, 0.4436, 0.0888], ["O", "4c", 0.0607, 0.9203, 0.3398], ["O", "4c", 0.0796, 0.1653, 0.6275], ["O", "4c", 0.1214, 0.7712, 0.9569], ["O", "4c", 0.1879, 0.1747, 0.0052], ["O", "4c", 0.1974, 0.529, 0.7042], ["O", "4c", 0.2453, 0.3597, 0.3286]], "relaxed_in": "r²SCAN", "starting_structure": "a calculated one from the Alexandria database"}, "ground_state": {"method": "r²SCAN", "program": "dft", "energy_above_hull_meV_per_atom": 17, "magnetic_order": "ferromagnetic", "kind_of_order_is_decided_in_this_method": false}, "notes_on_the_results": {"notes": ["Every transition is moved up by 1.40 eV, which makes the least direct gap 4.59 eV, as in HSE06. The band gap in HSE06 is 4.55 eV, and without a phonon or the flip of a spin nothing is absorbed between the two.", "The transition across r²SCAN's least direct gap, at the zone-boundary point k = (1, 0, −0.5), is weak: its Kane energy 2|p|²/m is 0.04 eV, as a mean over polarisations. The first transition at that point whose mean Kane energy is 1 eV or more lies 1.91 eV higher.", "Some polarisation reaches 1 per μm at 4.64 eV, and each has done so by 4.85 eV. But they don't all reach it at once until 5.11 eV.", "Up to 12 eV, the mean ε₂, smoothed, has a peak of 5.8 at 8.8 eV.", "The remaining notes are on the crystal's structure and ground state.", "Learned potentials relaxed some other structures of this formula and put them higher, and DFT didn't calculate them, so one may still be lower.", "The magnetic order is undecided, since the lowest states are too close to rank with confidence."]}, "run_times": {"this_property": ["HSE06 single point with band energies (20 atoms, 3×3×3 k-mesh, bands at 9 k-points, spin-polarised): 1.8 min on 16 vCPUs (AMD EPYC).", "r²SCAN single point with independent-particle optics, 2 runs (20 atoms, 162 k-points, spin-polarised): 78 s (1 k-point for the optics, 32 empty bands) and 14 min (61 empty bands) on 16 vCPUs (AMD EPYC).", "Together these used 4.7 vCPU-hours."]}}